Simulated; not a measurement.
{"formula": "Ca5FeSi6O18", "space_group": "P-1", "property": "surface energy and band edges", "of": {"face": "(0 0 1)", "termination": "half a plane of O, with Si at 1.60 Å, 2 O at 1.86 Å, half a plane of O at 2.63 Å and Ca2Si2O2 at 3.05 Å beneath it as cut"}, "method": {"name": "r²SCAN+U (U = 2.5 eV on Fe) on a slab", "program": "dft"}, "notes": ["The cut isn't flat, but goes round some atoms.", "The cut breaks 18.1 Ca–O (2.37 to 2.44 Å) bonds per nm², for the two new faces together.", "In the slab's middle, the orbitals that have a U started from the crystal's own filling. Near its faces they went on from a thinner slab's, which had started from that too. The free atoms were slightly shaken. The outer ions' other fillings weren't searched, and one may lie lower.", "The slab is bare and stoichiometric. A learned potential (PET-OMat) chose its cut and starting positions, from which r²SCAN+U relaxed it, with its middle held.", "The remaining notes are on the crystal's structure and ground state.", "In our tests on oxides, the gap in r²SCAN with a U missed measured ones by 0.5 eV on average, and was about as often too wide as too narrow.", "r²SCAN+U can choose the wrong magnetic order, or give one to a crystal that really has none."], "caution": "Some of these results are doubtful; see the notes after them.", "values": {"surface_energy_J_per_m2": null, "ionisation_energy_eV": null, "electron_affinity_eV": null}, "structure": {"cell": {"a": 7.253, "b": 7.854, "c": 7.865, "alpha": 88.86, "beta": 62.75, "gamma": 76.49}, "sites": [["Ca", "1a", 0, 0, 0], ["Ca", "2i", 0.2051, 0.7012, 0.2544], ["Ca", "2i", 0.3087, 0.3003, 0.7491], ["Fe", "1d", 0.5, 0, 0], ["Si", "2i", 0.0335, 0.3104, 0.2268], ["Si", "2i", 0.2494, 0.1026, 0.4546], ["Si", "2i", 0.4109, 0.6936, 0.7633], ["O", "2i", 0.0221, 0.5146, 0.2114], ["O", "2i", 0.0619, 0.2365, 0.4134], ["O", "2i", 0.1319, 0.0997, 0.6846], ["O", "2i", 0.1934, 0.7268, 0.7391], ["O", "2i", 0.2143, 0.1808, 0.0368], ["O", "2i", 0.3423, 0.8112, 0.9589], ["O", "2i", 0.3622, 0.9275, 0.307], ["O", "2i", 0.4245, 0.2207, 0.4201], ["O", "2i", 0.4938, 0.5126, 0.2473]], "relaxed_in": "r²SCAN+U (U = 2.5 eV on Fe)", "starting_structure": "a calculated one from the Open Quantum Materials Database", "slab": {"atoms": 90, "thickness_A": 20.9, "surface_cell": {"a": 7.25, "b": 7.85, "gamma": 76.5}}}, "ground_state": {"method": "r²SCAN+U", "program": "dft", "energy_above_hull_meV_per_atom": 1, "magnetic_order": "ferromagnetic", "kind_of_order_is_decided_in_this_method": false}, "notes_on_the_results": {"notes": ["Those differ slightly, which adds to the error of any difference between the runs, and can by itself fail a check.", "The slab, or the cell that it's set against, may not have kept the crystal's state of spins and orbitals. More than 3.5 Å below the face, neighbouring atoms move 0.7 Å against each other as the slab relaxes, so it may no longer be a piece of this crystal. So its figures are unreliable, and none is given as a value.", "The remaining notes are on the crystal's structure and ground state.", "The magnetic order is undecided, since the lowest states are too close to rank with confidence. The spins lie 7.3 Å or more apart and hardly couple, so they would be paramagnetic at all but the lowest temperatures."], "on_the_method": {"known_error": "None applies, since it gives no value."}}, "run_times": {"this_property": ["The learned potential PET-OMat, first guess at the structure, which DFT may not use (30 atoms): 14 s on 4 vCPUs (AMD EPYC).", "The learned potential PET-OMat, screening and relaxations of candidate slabs, 4 runs: from 2.8 min (at most 96 atoms, 1 face) to 11 min (at most 200 atoms, 5 faces) on 16 vCPUs (AMD EPYC), summing to 28 min.", "r²SCAN+U relaxation in a fixed cell, 7 runs (spin-polarised): from 53 s (30 atoms, 36 k-points, 6 steps) to 6.0 min (60 atoms, 6 k-points, cell with vacuum, 11 steps) on 16 vCPUs (AMD EPYC), summing to 22 min.", "r²SCAN+U single point, 9 runs (spin-polarised): from 16 s (60 atoms, 4 k-points, cell with vacuum) to 1.7 min (90 atoms, 9 k-points, cell with vacuum) on 16 vCPUs (AMD EPYC), summing to 7.4 min.", "r²SCAN+U single point, with its SCF unconverged (90 atoms, 9 k-points, spin-polarised, cell with vacuum): 26 min on 16 vCPUs (AMD EPYC).", "r²SCAN+U single point, with its SCF unconverged, 2 runs (90 atoms, 56 k-points, spin-polarised, cell with vacuum): 96 min to 2.8 h each on 32 vCPUs (AMD EPYC).", "r²SCAN+U single point (90 atoms, 9 k-points, spin-polarised, cell with vacuum): 22 min on 32 vCPUs (AMD EPYC).", "r²SCAN+U single point, out of memory (90 atoms, 56 k-points, spin-polarised, cell with vacuum): 9 s on 32 vCPUs (AMD EPYC).", "r²SCAN+U single point with band energies, 4 runs (spin-polarised): from 15 s (30 atoms, 18 k-points, bands at 1 k-point) to 4.2 min (90 atoms, 9 k-points, bands at 20 k-points, cell with vacuum) on 16 vCPUs (AMD EPYC), summing to 8.6 min.", "HSE06 single point with band energies (30 atoms, 18 k-points, bands at 1 k-point, spin-polarised): 84 s on 16 vCPUs (AMD EPYC).", "HSE06 single point (60 atoms, 4 k-points, spin-polarised, cell with vacuum): 50 min on 16 vCPUs (AMD EPYC).", "Together these used 190 vCPU-hours.", "These runs were for 4 cuts of its faces together."]}}